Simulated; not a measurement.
{"formula": "Sc2ZrN", "space_group": "Immm", "property": "orbital make-up of the electronic states", "method": {"name": "r²SCAN, with Löwdin's projections of the states", "program": "our DFT code", "known_error": "In our tests on 61 crystals, our DFT code and VASP agreed within 0.05 eV on a centre and 1 point on a share nine times in ten, but another choice of orbitals often changes a share by 10 to 60% of itself, and typically moves a centre by 0.1 eV, or by 0.3 for an early metal's d and 0.7 for a metal's p."}, "notes": ["Our DFT code projects the states on free atoms' orbitals, made orthogonal by Löwdin's method, and our own script averages over energy, so counts and shares are approximate.", "A shell's centre is the mean energy of the middle 80% of its filled states, over all its element's atoms, and its marks are the means around their 10% and 90% points. Its count includes its share of the bonds, so a formally empty shell has one too.", "What a shell has below the lowest energy that is counted, as in the 2s bands of N, O and F, is left out, so its count can be short.", "Energies are from the Fermi level, and states are counted down to −12 eV. A shell may have gaps between its marks, so its centre is a mean and needn't be a level. Weight in a distant band can pull a mark far out, and the centre too.", "Densities of states are of both spins, and are converged to about 5%, except beside narrow peaks and in dips. Those at the Fermi level are averaged over about 0.1 eV, so beside a steep edge they take in its tail.", "The rest of the states lies in shells that aren't named, such as most elements' outer s, or in no orbital, as between the atoms. Most metals' empty p shells aren't projected on, so their neighbours' counts and shares take in part of that weight.", "The d shell of Sc is wide enough to take in part of the neighbours' states, so its weight in the filled states and at the Fermi level can be too high."], "values": {"filled_shells": {"Sc 3d": {"electrons_per_atom": 1.7, "centre_eV": -1.52, "lower_mark_eV": -4.7, "upper_mark_eV": -0.2}, "Zr 4d": {"electrons_per_atom": 2.9, "centre_eV": -1.62, "lower_mark_eV": -4.9, "upper_mark_eV": -0.3}, "N 2p": {"electrons_per_atom": 4.2, "centre_eV": -4.51, "lower_mark_eV": -5.4, "upper_mark_eV": -3.1}}, "states_at_the_fermi_level_per_eV_per_atom": 0.77, "mean_states_per_eV_per_atom_in_ranges_from_the_fermi_level": {"−1.5 to 0 eV": 0.83, "−0.3 to 0 eV": 0.73, "0 to 0.3 eV": 0.91, "0 to 1.5 eV": 0.84}, "shares_at_the_fermi_level_percent": {"Sc 3d": 55, "Zr 4d": 30, "N 2p": 3, "the rest": 12}, "states_at_the_fermi_level_per_eV_per_atom_of_its_element": {"Sc 3d": 0.86, "Zr 4d": 0.93, "N 2p": 0.078}}, "structure": {"cell": {"a": 3.282, "b": 4.475, "c": 9.999}, "sites": [["Sc", "4i", 0, 0, 0.3481], ["Zr", "2a", 0, 0, 0], ["N", "2d", 0.5, 0, 0.5]], "relaxed_in": "r²SCAN", "starting_structure": "a calculated one from the Alexandria database"}, "ground_state": {"method": "r²SCAN", "program": "our DFT code", "energy_above_hull_meV_per_atom": 106, "magnetic_order": "none"}, "notes_on_the_results": {"notes": ["Within 1.5 eV of the Fermi level the density of states, per eV and atom and averaged over about 0.1 eV, is highest (1.10) at the upper end of that range. Within 1.5 eV of the Fermi level it is lowest (0.47) at the lower end of that range."]}, "run_times": {"this_property": ["Our DFT code, r²SCAN single point with density of states (4 atoms, 11×11×11 k-mesh, 21×21×21 k-mesh for the density of states): 17 s on 16 vCPUs (AMD EPYC)."]}}